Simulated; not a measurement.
{"formula": "CdInF5", "space_group": "C2/c", "property": "spin–orbit splittings at the band edges", "method": {"name": "r²SCAN with spin–orbit coupling", "program": "dft", "known_error": "In our tests on 11 semiconductors with no atom heavier than tellurium, r²SCAN's split-off energies were typically 5% under the measured ones (in Carrier and Wei, arXiv:cond-mat/0403409), while its gaps are usually too narrow, and its spin splittings have had only one test against measurement (Sakano et al., arXiv:1205.3005)."}, "notes": ["The bands, and so the gap, were made self-consistent with spin–orbit coupling, with no atom moved.", "The crystal has an inversion, which with time reversal keeps every level twofold, so no band's spins are split.", "Coordinates of k are in the reciprocal axes of the conventional cell.", "The remaining notes are on the crystal's structure and ground state.", "The gap of a halide in r²SCAN is typically 25 to 35% too narrow, by our tests."], "structure": {"cell": {"a": 9.194, "b": 6.66, "c": 7.942, "beta": 115.26}, "sites": [["Cd", "4e", 0, 0.463, 0.25], ["In", "4a", 0, 0, 0], ["F", "4e", 0, 0.1045, 0.25], ["F", "8f", 0.0231, 0.3055, 0.9687], ["F", "8f", 0.2426, 0.0422, 0.632]], "relaxed_in": "r²SCAN", "starting_structure": "a calculated one from the Alexandria database"}, "values": {"r²SCAN_gap_without_the_coupling_eV": 4.08, "r²SCAN_gap_with_the_coupling_eV": 4.08, "valence_top_at": "near k = (0.15, 0.02, −0.31)", "conduction_bottom_at": "Γ", "valence_spin_splitting_meV": 0, "valence_spin_splitting_coefficient_α_eV_Å": 0, "conduction_spin_splitting_meV": 0, "conduction_spin_splitting_coefficient_α_eV_Å": 0}, "ground_state": {"method": "r²SCAN", "program": "dft", "energy_above_hull_meV_per_atom": 48, "magnetic_order": "none"}, "notes_on_the_results": {"notes": ["Without the coupling, neither edge is a threefold level that lies clear of the other bands, so no split-off energy is given."]}, "run_times": {"this_property": ["r²SCAN+SOC single point with band energies (14 atoms, 48 k-points, with a search for the band edges over many further k-points): 23 s on 16 vCPUs (Intel Xeon)."]}}